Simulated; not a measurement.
{"material": "amorphous Sc₀.₇Tm₀.₃O₀.₉₁N₀.₃₉ on GaN", "family": "amorphous insulators on GaN and silicon carbide", "design": {"channel": "GaN", "host": "Sc", "guest": "Tm", "share": 0.3, "nitrogen": 0.3}, "what": "one periodic stack of amorphous Sc₀.₇Tm₀.₃O₀.₉₁N₀.₃₉ and GaN(0001), with two interfaces", "formula": "Ga120Sc35Tm15H18N142O51", "method": "Quenched from the melt with the learned potential PET-MAD, and partly relaxed in r²SCAN (our DFT code) with the channel's inner planes held. The barriers use this stack's line-up, HSE06 edges for the channel, and dielectric-dependent PBE0 edges for the vibrating glass. The channel is two mirrored halves, whose backs are capped with hydrogen and face each other across a gap.", "check_against_measurements": {"summary": "Barriers for holes were compared with 18 photoemission values from three groups, mostly of simple oxides on GaN. A change of insulator within one group's values was 0.63 eV off, against 1.03 eV for predicting no change, but among the metal oxides alone it was hardly better than predicting no change. Barriers for electrons failed the same check (1.6 eV off, no better than no change), and oxynitrides, the interface's own dipole and the other properties are unchecked.", "properties": {"barrier for holes": {"bar": "missed, with an error in a change of 0.63 eV, where 0.5 was allowed and predicting no change gives 1.03", "least_change_taken_as_resolved": "0.65 eV"}}, "failed": {"barrier for electrons": "an error in a change of 1.63 eV, against a bar of 0.50 and 1.60 for predicting no change"}}, "known_limit": "Against 12 measured cases on GaN and SiC, ten of this method's conduction edges were within about 0.8 eV, as often high as low. MgO's was about 3 eV too low, and that of an oxide of Al and Ti 1.5 eV too high. So a change in the barrier for electrons between insulators was no better than predicting none. Where our DFT code holds a lanthanide's 4f shell in the core, it uses pslibrary's PAW files with an added f projector. That projector was set by agreement with VASP, so a repeat in VASP isn't wholly independent.", "caveats": ["The learned potential treated Tm as Lu. DFT has Tm with its 4f shell in the core, so the edges leave out any 4f levels.", "By our own rule, a cell is partly crystallised if its cations' strongest Bragg peak is over half a perfect crystal's. Glassy ones have 0.15 to 0.4 of it, and some lie between.", "The hybrid's gaps of these glasses can miss those of real films by about 2 eV either way. Silica's is 9.9 eV against a measured 8.9 (Afanas'ev and Stesmans, 2000), and MgO's barriers on GaN are 2.3 eV for holes and 0.1 for electrons, against a measured 1.2 and 2.8 (Supardan and colleagues, 2019)."], "quench_ps": 13.8, "partly_crystallised": false, "strongest_bragg_peak_of_the_cations": 0.303, "barriers_ev": {"electrons": 0.806, "holes": -0.125}, "r2scan_gap_at_one_k_point_ev": 1.751, "largest_force_left_ev_angstrom": 0.072, "structure_from_learned_potential": {"lattice_angstrom": [[9.567, 5.524, 0.0], [-9.567, 5.524, 0.0], [0.0, 0.0, 47.272]], "sites_fractional": [["Ga", 0.0035, 0.5046, 0.5966], ["Ga", 0.173, 0.8377, 0.5935], ["Ga", 0.0065, 0.0058, 0.5864], ["Ga", 0.1566, 0.327, 0.5946], ["Ga", 0.3347, 0.6663, 0.5911], ["Ga", 0.3372, 0.1678, 0.5959], ["Ga", 0.4898, 0.4951, 0.5958], ["Ga", 0.6671, 0.8337, 0.5955], ["Ga", 0.5034, 0.0061, 0.5924], ["Ga", 0.6691, 0.3449, 0.5942], ["Ga", 0.8319, 0.6691, 0.5938], ["Ga", 0.836, 0.1722, 0.5862], ["N", 0.1681, 0.6697, 0.5796], ["N", 0.3367, 0.0035, 0.5796], ["N", 0.172, 0.1694, 0.5787], ["N", 0.3263, 0.4933, 0.5799], ["N", 0.5054, 0.8386, 0.58], ["N", 0.4995, 0.3355, 0.5802], ["N", 0.6616, 0.6652, 0.5817], ["N", 0.8346, 0.0018, 0.5803], ["N", 0.6699, 0.1753, 0.5798], ["N", 0.8381, 0.5063, 0.5805], ["N", 0.0004, 0.8349, 0.5801], ["N", 0.9995, 0.3395, 0.5788], ["Ga", 0.1663, 0.6666, 0.5387], ["Ga", 0.3333, 0.0008, 0.5386], ["Ga", 0.17, 0.1693, 0.5377], ["Ga", 0.3331, 0.4986, 0.5388], ["Ga", 0.5006, 0.834, 0.5386], ["Ga", 0.4996, 0.3338, 0.5392], ["Ga", 0.6651, 0.6653, 0.5395], ["Ga", 0.8319, 0.9984, 0.5372], ["Ga", 0.6652, 0.1682, 0.5377], ["Ga", 0.8345, 0.5004, 0.5392], ["Ga", 0.0001, 0.8314, 0.5379], ["Ga", 0.0025, 0.3369, 0.5377], ["N", 0.0, 0.5, 0.5251], ["N", 0.1667, 0.8333, 0.5251], ["N", 0.0, 0.0, 0.5251], ["N", 0.1667, 0.3333, 0.5251], ["N", 0.3333, 0.6667, 0.5251], ["N", 0.3333, 0.1667, 0.5251], ["N", 0.5, 0.5, 0.5251], ["N", 0.6667, 0.8333, 0.5251], ["N", 0.5, 0.0, 0.5251], ["N", 0.6667, 0.3333, 0.5251], ["N", 0.8333, 0.6667, 0.5251], ["N", 0.8333, 0.1667, 0.5251], ["Ga", 0.0, 0.5, 0.4837], ["Ga", 0.1667, 0.8333, 0.4837], ["Ga", 0.0, 0.0, 0.4837], ["Ga", 0.1667, 0.3333, 0.4837], ["Ga", 0.3333, 0.6667, 0.4837], ["Ga", 0.3333, 0.1667, 0.4837], ["Ga", 0.5, 0.5, 0.4837], ["Ga", 0.6667, 0.8333, 0.4837], ["Ga", 0.5, 0.0, 0.4837], ["Ga", 0.6667, 0.3333, 0.4837], ["Ga", 0.8333, 0.6667, 0.4837], ["Ga", 0.8333, 0.1667, 0.4837], ["N", 0.1667, 0.6667, 0.4701], ["N", 0.3333, 1.0, 0.4701], ["N", 0.1667, 0.1667, 0.4701], ["N", 0.3333, 0.5, 0.4701], ["N", 0.5, 0.8333, 0.4701], ["N", 0.5, 0.3333, 0.4701], ["N", 0.6667, 0.6667, 0.4701], ["N", 0.8333, 1.0, 0.4701], ["N", 0.6667, 0.1667, 0.4701], ["N", 0.8333, 0.5, 0.4701], ["N", 0.0, 0.8333, 0.4701], ["N", 1.0, 0.3333, 0.4701], ["Ga", 0.1667, 0.6667, 0.4287], ["Ga", 0.3333, 1.0, 0.4287], ["Ga", 0.1667, 0.1667, 0.4287], ["Ga", 0.3333, 0.5, 0.4287], ["Ga", 0.5, 0.8333, 0.4287], ["Ga", 0.5, 0.3333, 0.4287], ["Ga", 0.6667, 0.6667, 0.4287], ["Ga", 0.8333, 1.0, 0.4287], ["Ga", 0.6667, 0.1667, 0.4287], ["Ga", 0.8333, 0.5, 0.4287], ["Ga", 0.0, 0.8333, 0.4287], ["Ga", 1.0, 0.3333, 0.4287], ["N", 0.0, 0.5, 0.4152], ["N", 0.1667, 0.8333, 0.4152], ["N", 0.0, 0.0, 0.4152], ["N", 0.1667, 0.3333, 0.4152], ["N", 0.3333, 0.6667, 0.4152], ["N", 0.3333, 0.1667, 0.4152], ["N", 0.5, 0.5, 0.4152], ["N", 0.6667, 0.8333, 0.4152], ["N", 0.5, 0.0, 0.4152], ["N", 0.6667, 0.3333, 0.4152], ["N", 0.8333, 0.6667, 0.4152], ["N", 0.8333, 0.1667, 0.4152], ["Ga", 0.0, 0.5, 0.3738], ["Ga", 0.1667, 0.8333, 0.3738], ["Ga", 0.0, 0.0, 0.3738], ["Ga", 0.1667, 0.3333, 0.3738], ["Ga", 0.3333, 0.6667, 0.3738], ["Ga", 0.3333, 0.1667, 0.3738], ["Ga", 0.5, 0.5, 0.3738], ["Ga", 0.6667, 0.8333, 0.3738], ["Ga", 0.5, 0.0, 0.3738], ["Ga", 0.6667, 0.3333, 0.3738], ["Ga", 0.8333, 0.6667, 0.3738], ["Ga", 0.8333, 0.1667, 0.3738], ["N", 0.1667, 0.6667, 0.3602], ["N", 0.3333, 1.0, 0.3602], ["N", 0.1667, 0.1667, 0.3602], ["N", 0.3333, 0.5, 0.3602], ["N", 0.5, 0.8333, 0.3602], ["N", 0.5, 0.3333, 0.3602], ["N", 0.6667, 0.6667, 0.3602], ["N", 0.8333, 1.0, 0.3602], ["N", 0.6667, 0.1667, 0.3602], ["N", 0.8333, 0.5, 0.3602], ["N", 0.0, 0.8333, 0.3602], ["N", 1.0, 0.3333, 0.3602], ["H", 0.3333, 1.0, 0.3387], ["H", 0.1667, 0.1667, 0.3387], ["H", 0.3333, 0.5, 0.3387], ["H", 0.5, 0.8333, 0.3387], ["H", 0.6667, 0.6667, 0.3387], ["H", 0.6667, 0.1667, 0.3387], ["H", 0.8333, 0.5, 0.3387], ["H", 0.0, 0.8333, 0.3387], ["H", 1.0, 0.3333, 0.3387], ["Ga", 0.9976, 0.5, 0.9996], ["Ga", 0.1661, 0.8326, 0.0016], ["Ga", 0.0007, 0.0025, 0.0008], ["Ga", 0.1669, 0.3345, 0.9988], ["Ga", 0.3337, 0.6659, 0.9994], ["Ga", 0.3339, 0.1697, 0.0022], ["Ga", 0.4987, 0.5018, 0.0018], ["Ga", 0.6656, 0.8333, 0.9974], ["Ga", 0.5052, 0.0007, 0.0003], ["Ga", 0.6678, 0.3342, 0.9974], ["Ga", 0.8363, 0.6683, 0.0003], ["Ga", 0.8321, 0.1644, 0.0001], ["N", 0.166, 0.665, 0.0131], ["N", 0.3355, 0.0003, 0.0132], ["N", 0.1663, 0.1683, 0.0142], ["N", 0.332, 0.5001, 0.0141], ["N", 0.4998, 0.832, 0.0132], ["N", 0.5032, 0.3357, 0.0136], ["N", 0.6691, 0.6689, 0.013], ["N", 0.8306, 0.9983, 0.0135], ["N", 0.6679, 0.1692, 0.0132], ["N", 0.8338, 0.5014, 0.0133], ["N", 0.0005, 0.8347, 0.0138], ["N", 0.9986, 0.3336, 0.0129], ["Ga", 0.1667, 0.6658, 0.0548], ["Ga", 0.3342, 0.0001, 0.055], ["Ga", 0.1664, 0.1672, 0.0552], ["Ga", 0.3328, 0.4998, 0.0551], ["Ga", 0.5003, 0.8329, 0.0546], ["Ga", 0.5015, 0.334, 0.055], ["Ga", 0.6674, 0.6677, 0.0546], ["Ga", 0.8323, 0.9995, 0.0547], ["Ga", 0.6672, 0.1676, 0.0546], ["Ga", 0.8332, 0.4998, 0.0546], ["Ga", 0.9998, 0.8335, 0.0552], ["Ga", 0.9999, 0.3333, 0.0545], ["N", 0.0, 0.5, 0.0685], ["N", 0.1667, 0.8333, 0.0685], ["N", 0.0, 0.0, 0.0685], ["N", 0.1667, 0.3333, 0.0685], ["N", 0.3333, 0.6667, 0.0685], ["N", 0.3333, 0.1667, 0.0685], ["N", 0.5, 0.5, 0.0685], ["N", 0.6667, 0.8333, 0.0685], ["N", 0.5, 0.0, 0.0685], ["N", 0.6667, 0.3333, 0.0685], ["N", 0.8333, 0.6667, 0.0685], ["N", 0.8333, 0.1667, 0.0685], ["Ga", 0.0, 0.5, 0.1099], ["Ga", 0.1667, 0.8333, 0.1099], ["Ga", 0.0, 0.0, 0.1099], ["Ga", 0.1667, 0.3333, 0.1099], ["Ga", 0.3333, 0.6667, 0.1099], ["Ga", 0.3333, 0.1667, 0.1099], ["Ga", 0.5, 0.5, 0.1099], ["Ga", 0.6667, 0.8333, 0.1099], ["Ga", 0.5, 0.0, 0.1099], ["Ga", 0.6667, 0.3333, 0.1099], ["Ga", 0.8333, 0.6667, 0.1099], ["Ga", 0.8333, 0.1667, 0.1099], ["N", 0.1667, 0.6667, 0.1234], ["N", 0.3333, 1.0, 0.1234], ["N", 0.1667, 0.1667, 0.1234], ["N", 0.3333, 0.5, 0.1234], ["N", 0.5, 0.8333, 0.1234], ["N", 0.5, 0.3333, 0.1234], ["N", 0.6667, 0.6667, 0.1234], ["N", 0.8333, 1.0, 0.1234], ["N", 0.6667, 0.1667, 0.1234], ["N", 0.8333, 0.5, 0.1234], ["N", 0.0, 0.8333, 0.1234], ["N", 1.0, 0.3333, 0.1234], ["Ga", 0.1667, 0.6667, 0.1648], ["Ga", 0.3333, 1.0, 0.1648], ["Ga", 0.1667, 0.1667, 0.1648], ["Ga", 0.3333, 0.5, 0.1648], ["Ga", 0.5, 0.8333, 0.1648], ["Ga", 0.5, 0.3333, 0.1648], ["Ga", 0.6667, 0.6667, 0.1648], ["Ga", 0.8333, 1.0, 0.1648], ["Ga", 0.6667, 0.1667, 0.1648], ["Ga", 0.8333, 0.5, 0.1648], ["Ga", 0.0, 0.8333, 0.1648], ["Ga", 1.0, 0.3333, 0.1648], ["N", 0.0, 0.5, 0.1784], ["N", 0.1667, 0.8333, 0.1784], ["N", 0.0, 0.0, 0.1784], ["N", 0.1667, 0.3333, 0.1784], ["N", 0.3333, 0.6667, 0.1784], ["N", 0.3333, 0.1667, 0.1784], ["N", 0.5, 0.5, 0.1784], ["N", 0.6667, 0.8333, 0.1784], ["N", 0.5, 0.0, 0.1784], ["N", 0.6667, 0.3333, 0.1784], ["N", 0.8333, 0.6667, 0.1784], ["N", 0.8333, 0.1667, 0.1784], ["Ga", 0.0, 0.5, 0.2198], ["Ga", 0.1667, 0.8333, 0.2198], ["Ga", 0.0, 0.0, 0.2198], ["Ga", 0.1667, 0.3333, 0.2198], ["Ga", 0.3333, 0.6667, 0.2198], ["Ga", 0.3333, 0.1667, 0.2198], ["Ga", 0.5, 0.5, 0.2198], ["Ga", 0.6667, 0.8333, 0.2198], ["Ga", 0.5, 0.0, 0.2198], ["Ga", 0.6667, 0.3333, 0.2198], ["Ga", 0.8333, 0.6667, 0.2198], ["Ga", 0.8333, 0.1667, 0.2198], ["N", 0.1667, 0.6667, 0.2333], ["N", 0.3333, 1.0, 0.2333], ["N", 0.1667, 0.1667, 0.2333], ["N", 0.3333, 0.5, 0.2333], ["N", 0.5, 0.8333, 0.2333], ["N", 0.5, 0.3333, 0.2333], ["N", 0.6667, 0.6667, 0.2333], ["N", 0.8333, 1.0, 0.2333], ["N", 0.6667, 0.1667, 0.2333], ["N", 0.8333, 0.5, 0.2333], ["N", 0.0, 0.8333, 0.2333], ["N", 1.0, 0.3333, 0.2333], ["H", 0.3333, 1.0, 0.2549], ["H", 0.1667, 0.1667, 0.2549], ["H", 0.3333, 0.5, 0.2549], ["H", 0.5, 0.8333, 0.2549], ["H", 0.6667, 0.6667, 0.2549], ["H", 0.6667, 0.1667, 0.2549], ["H", 0.8333, 0.5, 0.2549], ["H", 0.0, 0.8333, 0.2549], ["H", 1.0, 0.3333, 0.2549], ["O", 0.6758, 0.6603, 0.9072], ["Sc", 0.0297, 0.7133, 0.9345], ["N", 0.6906, 0.356, 0.9577], ["Sc", 0.3793, 0.5929, 0.8277], ["N", 0.657, 0.8282, 0.9572], ["O", 0.1892, 0.8574, 0.7333], ["N", 0.2257, 0.2793, 0.8516], ["O", 0.3643, 0.6662, 0.6291], ["O", 0.5112, 0.3645, 0.9162], ["Tm", 0.0588, 0.1347, 0.8266], ["Sc", 0.3833, 0.9143, 0.8201], ["O", 0.9874, 0.002, 0.962], ["N", 0.8594, 0.7421, 0.8027], ["N", 0.426, 0.0729, 0.6882], ["O", 0.3567, 0.4956, 0.9088], ["O", 0.1679, 0.8435, 0.6321], ["Tm", 0.9318, 0.2491, 0.7705], ["O", 0.1699, 0.418, 0.6833], ["O", 0.4663, 0.4769, 0.6358], ["O", 0.6112, 0.3841, 0.6944], ["Tm", 0.5187, 0.8046, 0.765], ["Sc", 0.2986, 0.3173, 0.7672], ["Sc", 0.6483, 0.9818, 0.9335], ["O", 0.8267, 0.1579, 0.9597], ["Sc", 0.6605, 0.5067, 0.9435], ["O", 0.5085, 0.0048, 0.9604], ["Tm", 0.83, 0.8588, 0.8771], ["Sc", 0.6353, 0.6079, 0.8045], ["Sc", 0.8296, 0.3173, 0.9395], ["Sc", 0.155, 0.4991, 0.9392], ["Tm", 0.6542, 0.5306, 0.6579], ["N", 0.6273, 0.4214, 0.7985], ["Sc", 0.8435, 0.1678, 0.8839], ["Tm", 0.6362, 0.5722, 0.7289], ["Sc", 0.5734, 0.1923, 0.6571], ["O", 0.7796, 0.2496, 0.7352], ["Sc", 0.7297, 0.0935, 0.7054], ["N", 0.8027, 0.0238, 0.7818], ["O", 0.583, 0.9068, 0.6935], ["N", 0.8212, 0.5576, 0.7412], ["O", 0.1777, 0.1898, 0.9108], ["O", 0.5272, 0.9878, 0.7486], ["Tm", 0.0664, 0.125, 0.7154], ["Sc", 0.53, 0.2146, 0.8975], ["O", 0.0386, 0.954, 0.8527], ["O", 0.3272, 0.6482, 0.9601], ["O", 0.9604, 0.5848, 0.6902], ["Tm", 0.977, 0.7523, 0.7168], ["Sc", 0.2085, 0.989, 0.7644], ["N", 0.1019, 0.2733, 0.6321], ["O", 0.8588, 0.3054, 0.8525], ["O", 0.5319, 0.0292, 0.6311], ["N", 0.8307, 0.9976, 0.9093], ["N", 0.0049, 0.3214, 0.9084], ["Sc", 0.0341, 0.443, 0.8348], ["Sc", 0.8413, 0.8473, 0.9393], ["O", 0.3363, 0.1688, 0.9627], ["Sc", 0.0073, 0.1637, 0.9371], ["O", 0.3429, 0.0388, 0.9056], ["O", 0.3894, 0.1726, 0.7518], ["O", 0.0335, 0.8799, 0.6774], ["Sc", 0.1552, 0.0145, 0.8902], ["Sc", 0.2064, 0.5761, 0.6556], ["Tm", 0.5003, 0.8498, 0.653], ["O", 0.0142, 0.9509, 0.7445], ["Tm", 0.6904, 0.3076, 0.8313], ["Sc", 0.1888, 0.36, 0.8858], ["O", 0.1704, 0.8395, 0.9618], ["Sc", 0.5318, 0.498, 0.8836], ["N", 0.9902, 0.8403, 0.9075], ["Sc", 0.2438, 0.0042, 0.6629], ["Sc", 0.0033, 0.6829, 0.6523], ["O", 0.3903, 0.4759, 0.7947], ["Sc", 0.2627, 0.4809, 0.722], ["Sc", 0.6887, 0.9956, 0.8179], ["O", 0.6861, 0.8543, 0.6343], ["O", 0.8133, 0.3351, 0.7887], ["Tm", 0.374, 0.8742, 0.714], ["N", 0.9023, 0.093, 0.6877], ["N", 0.5683, 0.0986, 0.8132], ["O", 0.2248, 0.5566, 0.8574], ["O", 0.2926, 0.755, 0.6759], ["N", 0.0221, 0.5143, 0.636], ["N", 0.4842, 0.7989, 0.8111], ["N", 0.5433, 0.3137, 0.8613], ["Sc", 0.8496, 0.8698, 0.7725], ["O", 0.8474, 0.6757, 0.9591], ["O", 0.2424, 0.1834, 0.689], ["Sc", 0.3407, 0.0055, 0.9474], ["O", 0.4823, 0.8172, 0.9079], ["O", 0.0526, 0.3156, 0.8081], ["O", 0.3571, 0.6782, 0.7362], ["O", 0.2171, 0.8871, 0.7976], ["O", 0.7666, 0.2453, 0.6764], ["O", 0.2581, 0.8431, 0.8544], ["Sc", 0.8064, 0.4168, 0.71], ["Sc", 0.2808, 0.3036, 0.6519], ["N", 0.7354, 0.6945, 0.6925], ["N", 0.128, 0.3023, 0.7445], ["Tm", 0.0535, 0.7914, 0.8282], ["O", 0.6906, 0.1738, 0.9071], ["O", 0.4948, 0.5043, 0.9615], ["N", 0.3322, 0.1653, 0.6352], ["O", 0.9893, 0.579, 0.8182], ["O", 0.6515, 0.7147, 0.7622], ["O", 0.2153, 0.154, 0.7949], ["Tm", 0.6018, 0.1882, 0.7694], ["Sc", 0.4878, 0.6731, 0.936], ["O", 0.4102, 0.4223, 0.7284], ["Sc", 0.2995, 0.7405, 0.8848], ["Sc", 0.4204, 0.2291, 0.7103], ["Sc", 0.9742, 0.2807, 0.6624], ["O", 0.6632, 0.366, 0.6329], ["O", 0.8355, 0.682, 0.6335], ["Tm", 0.8342, 0.8783, 0.6677], ["Tm", 0.4117, 0.3252, 0.8281], ["Sc", 0.8405, 0.5335, 0.7846], ["N", 0.5357, 0.5724, 0.8437], ["Sc", 0.3293, 0.3223, 0.9408], ["N", 0.1661, 0.3349, 0.9591], ["O", 0.1503, 0.6565, 0.9119], ["O", 0.9961, 0.5049, 0.9586], ["O", 0.8293, 0.0279, 0.8491]]}, "structure_after_r2scan": {"lattice_angstrom": [[9.567, 5.524, 0.0], [-9.567, 5.524, 0.0], [0.0, 0.0, 47.272]], "sites_fractional": [["Ga", 0.0051, 0.5034, 0.5961], ["Ga", 0.168, 0.8372, 0.5929], ["Ga", 0.0132, 0.028, 0.5954], ["Ga", 0.154, 0.3187, 0.5936], ["Ga", 0.3314, 0.6636, 0.5925], ["Ga", 0.3403, 0.1639, 0.5958], ["Ga", 0.4866, 0.4904, 0.5957], ["Ga", 0.6683, 0.8324, 0.5951], ["Ga", 0.5036, 0.0038, 0.5923], ["Ga", 0.6714, 0.3452, 0.5939], ["Ga", 0.8346, 0.6732, 0.5938], ["Ga", 0.8343, 0.1695, 0.5868], ["N", 0.168, 0.6697, 0.5796], ["N", 0.3368, 0.9996, 0.5795], ["N", 0.1798, 0.1701, 0.578], ["N", 0.324, 0.4918, 0.5806], ["N", 0.5032, 0.8344, 0.5805], ["N", 0.5011, 0.3344, 0.5802], ["N", 0.6598, 0.6615, 0.5818], ["N", 0.8344, 0.0011, 0.5804], ["N", 0.6693, 0.1747, 0.5798], ["N", 0.8402, 0.5086, 0.5805], ["N", 0.9999, 0.846, 0.5817], ["N", 0.9995, 0.3366, 0.5789], ["Ga", 0.1666, 0.6669, 0.5388], ["Ga", 0.3331, 0.0005, 0.5386], ["Ga", 0.1689, 0.1668, 0.5381], ["Ga", 0.3323, 0.4981, 0.5391], ["Ga", 0.5004, 0.8333, 0.539], ["Ga", 0.4991, 0.3331, 0.5393], ["Ga", 0.665, 0.6648, 0.5396], ["Ga", 0.8338, 0.9981, 0.5383], ["Ga", 0.6656, 0.1682, 0.5379], ["Ga", 0.8348, 0.5013, 0.5393], ["Ga", 0.0001, 0.8357, 0.5396], ["Ga", 0.0021, 0.3362, 0.5377], ["N", 0.0, 0.5, 0.5251], ["N", 0.1667, 0.8333, 0.5251], ["N", 0.0, 0.0, 0.5251], ["N", 0.1667, 0.3333, 0.5251], ["N", 0.3333, 0.6667, 0.5251], ["N", 0.3333, 0.1667, 0.5251], ["N", 0.5, 0.5, 0.5251], ["N", 0.6667, 0.8333, 0.5251], ["N", 0.5, 0.0, 0.5251], ["N", 0.6667, 0.3333, 0.5251], ["N", 0.8333, 0.6667, 0.5251], ["N", 0.8333, 0.1667, 0.5251], ["Ga", 0.0, 0.5, 0.4837], ["Ga", 0.1667, 0.8333, 0.4837], ["Ga", 0.0, 0.0, 0.4837], ["Ga", 0.1667, 0.3333, 0.4837], ["Ga", 0.3333, 0.6667, 0.4837], ["Ga", 0.3333, 0.1667, 0.4837], ["Ga", 0.5, 0.5, 0.4837], ["Ga", 0.6667, 0.8333, 0.4837], ["Ga", 0.5, 0.0, 0.4837], ["Ga", 0.6667, 0.3333, 0.4837], ["Ga", 0.8333, 0.6667, 0.4837], ["Ga", 0.8333, 0.1667, 0.4837], ["N", 0.1667, 0.6667, 0.4701], ["N", 0.3333, 1.0, 0.4701], ["N", 0.1667, 0.1667, 0.4701], ["N", 0.3333, 0.5, 0.4701], ["N", 0.5, 0.8333, 0.4701], ["N", 0.5, 0.3333, 0.4701], ["N", 0.6667, 0.6667, 0.4701], ["N", 0.8333, 1.0, 0.4701], ["N", 0.6667, 0.1667, 0.4701], ["N", 0.8333, 0.5, 0.4701], ["N", 0.0, 0.8333, 0.4701], ["N", 1.0, 0.3333, 0.4701], ["Ga", 0.1667, 0.6667, 0.4287], ["Ga", 0.3333, 1.0, 0.4287], ["Ga", 0.1667, 0.1667, 0.4287], ["Ga", 0.3333, 0.5, 0.4287], ["Ga", 0.5, 0.8333, 0.4287], ["Ga", 0.5, 0.3333, 0.4287], ["Ga", 0.6667, 0.6667, 0.4287], ["Ga", 0.8333, 1.0, 0.4287], ["Ga", 0.6667, 0.1667, 0.4287], ["Ga", 0.8333, 0.5, 0.4287], ["Ga", 0.0, 0.8333, 0.4287], ["Ga", 1.0, 0.3333, 0.4287], ["N", 0.0, 0.5, 0.4152], ["N", 0.1667, 0.8333, 0.4152], ["N", 0.0, 0.0, 0.4152], ["N", 0.1667, 0.3333, 0.4152], ["N", 0.3333, 0.6667, 0.4152], ["N", 0.3333, 0.1667, 0.4152], ["N", 0.5, 0.5, 0.4152], ["N", 0.6667, 0.8333, 0.4152], ["N", 0.5, 0.0, 0.4152], ["N", 0.6667, 0.3333, 0.4152], ["N", 0.8333, 0.6667, 0.4152], ["N", 0.8333, 0.1667, 0.4152], ["Ga", 0.0, 0.5, 0.3738], ["Ga", 0.1667, 0.8333, 0.3738], ["Ga", 0.0, 0.0, 0.3738], ["Ga", 0.1667, 0.3333, 0.3738], ["Ga", 0.3333, 0.6667, 0.3738], ["Ga", 0.3333, 0.1667, 0.3738], ["Ga", 0.5, 0.5, 0.3738], ["Ga", 0.6667, 0.8333, 0.3738], ["Ga", 0.5, 0.0, 0.3738], ["Ga", 0.6667, 0.3333, 0.3738], ["Ga", 0.8333, 0.6667, 0.3738], ["Ga", 0.8333, 0.1667, 0.3738], ["N", 0.1667, 0.6667, 0.3602], ["N", 0.3333, 1.0, 0.3602], ["N", 0.1667, 0.1667, 0.3602], ["N", 0.3333, 0.5, 0.3602], ["N", 0.5, 0.8333, 0.3602], ["N", 0.5, 0.3333, 0.3602], ["N", 0.6667, 0.6667, 0.3602], ["N", 0.8333, 1.0, 0.3602], ["N", 0.6667, 0.1667, 0.3602], ["N", 0.8333, 0.5, 0.3602], ["N", 0.0, 0.8333, 0.3602], ["N", 1.0, 0.3333, 0.3602], ["H", 0.3333, 1.0, 0.3387], ["H", 0.1667, 0.1667, 0.3387], ["H", 0.3333, 0.5, 0.3387], ["H", 0.5, 0.8333, 0.3387], ["H", 0.6667, 0.6667, 0.3387], ["H", 0.6667, 0.1667, 0.3387], ["H", 0.8333, 0.5, 0.3387], ["H", 0.0, 0.8333, 0.3387], ["H", 1.0, 0.3333, 0.3387], ["Ga", 0.9962, 0.4967, 0.9993], ["Ga", 0.1641, 0.8298, 0.0014], ["Ga", 0.9989, 0.0002, 0.0015], ["Ga", 0.1653, 0.3322, 0.9991], ["Ga", 0.332, 0.663, 0.9991], ["Ga", 0.3324, 0.1665, 0.0022], ["Ga", 0.4977, 0.4992, 0.0016], ["Ga", 0.6633, 0.8301, 0.9975], ["Ga", 0.5022, 0.9982, 0.9997], ["Ga", 0.6668, 0.332, 0.9973], ["Ga", 0.835, 0.6654, 1.0], ["Ga", 0.8304, 0.1619, 0.0004], ["N", 0.1647, 0.6625, 0.013], ["N", 0.3334, 0.9974, 0.0134], ["N", 0.1654, 0.166, 0.0145], ["N", 0.3318, 0.4986, 0.0142], ["N", 0.4977, 0.83, 0.013], ["N", 0.5017, 0.3333, 0.0136], ["N", 0.6681, 0.666, 0.013], ["N", 0.8286, 0.9958, 0.0139], ["N", 0.6654, 0.1661, 0.0132], ["N", 0.833, 0.4993, 0.0133], ["N", 0.999, 0.8319, 0.0138], ["N", 0.9969, 0.3312, 0.0132], ["Ga", 0.1665, 0.6654, 0.0546], ["Ga", 0.3339, 0.9996, 0.0549], ["Ga", 0.1664, 0.1672, 0.0552], ["Ga", 0.3328, 0.4998, 0.055], ["Ga", 0.5, 0.8327, 0.0543], ["Ga", 0.5013, 0.3338, 0.0548], ["Ga", 0.6673, 0.6674, 0.0545], ["Ga", 0.8319, 0.9992, 0.0548], ["Ga", 0.6666, 0.1672, 0.0545], ["Ga", 0.8332, 0.4997, 0.0545], ["Ga", 0.9994, 0.8329, 0.0551], ["Ga", 0.9997, 0.3331, 0.0545], ["N", 0.0, 0.5, 0.0685], ["N", 0.1667, 0.8333, 0.0685], ["N", 0.0, 0.0, 0.0685], ["N", 0.1667, 0.3333, 0.0685], ["N", 0.3333, 0.6667, 0.0685], ["N", 0.3333, 0.1667, 0.0685], ["N", 0.5, 0.5, 0.0685], ["N", 0.6667, 0.8333, 0.0685], ["N", 0.5, 0.0, 0.0685], ["N", 0.6667, 0.3333, 0.0685], ["N", 0.8333, 0.6667, 0.0685], ["N", 0.8333, 0.1667, 0.0685], ["Ga", 0.0, 0.5, 0.1099], ["Ga", 0.1667, 0.8333, 0.1099], ["Ga", 0.0, 0.0, 0.1099], ["Ga", 0.1667, 0.3333, 0.1099], ["Ga", 0.3333, 0.6667, 0.1099], ["Ga", 0.3333, 0.1667, 0.1099], ["Ga", 0.5, 0.5, 0.1099], ["Ga", 0.6667, 0.8333, 0.1099], ["Ga", 0.5, 0.0, 0.1099], ["Ga", 0.6667, 0.3333, 0.1099], ["Ga", 0.8333, 0.6667, 0.1099], ["Ga", 0.8333, 0.1667, 0.1099], ["N", 0.1667, 0.6667, 0.1234], ["N", 0.3333, 1.0, 0.1234], ["N", 0.1667, 0.1667, 0.1234], ["N", 0.3333, 0.5, 0.1234], ["N", 0.5, 0.8333, 0.1234], ["N", 0.5, 0.3333, 0.1234], ["N", 0.6667, 0.6667, 0.1234], ["N", 0.8333, 1.0, 0.1234], ["N", 0.6667, 0.1667, 0.1234], ["N", 0.8333, 0.5, 0.1234], ["N", 0.0, 0.8333, 0.1234], ["N", 1.0, 0.3333, 0.1234], ["Ga", 0.1667, 0.6667, 0.1648], ["Ga", 0.3333, 1.0, 0.1648], ["Ga", 0.1667, 0.1667, 0.1648], ["Ga", 0.3333, 0.5, 0.1648], ["Ga", 0.5, 0.8333, 0.1648], ["Ga", 0.5, 0.3333, 0.1648], ["Ga", 0.6667, 0.6667, 0.1648], ["Ga", 0.8333, 1.0, 0.1648], ["Ga", 0.6667, 0.1667, 0.1648], ["Ga", 0.8333, 0.5, 0.1648], ["Ga", 0.0, 0.8333, 0.1648], ["Ga", 1.0, 0.3333, 0.1648], ["N", 0.0, 0.5, 0.1784], ["N", 0.1667, 0.8333, 0.1784], ["N", 0.0, 0.0, 0.1784], ["N", 0.1667, 0.3333, 0.1784], ["N", 0.3333, 0.6667, 0.1784], ["N", 0.3333, 0.1667, 0.1784], ["N", 0.5, 0.5, 0.1784], ["N", 0.6667, 0.8333, 0.1784], ["N", 0.5, 0.0, 0.1784], ["N", 0.6667, 0.3333, 0.1784], ["N", 0.8333, 0.6667, 0.1784], ["N", 0.8333, 0.1667, 0.1784], ["Ga", 0.0, 0.5, 0.2198], ["Ga", 0.1667, 0.8333, 0.2198], ["Ga", 0.0, 0.0, 0.2198], ["Ga", 0.1667, 0.3333, 0.2198], ["Ga", 0.3333, 0.6667, 0.2198], ["Ga", 0.3333, 0.1667, 0.2198], ["Ga", 0.5, 0.5, 0.2198], ["Ga", 0.6667, 0.8333, 0.2198], ["Ga", 0.5, 0.0, 0.2198], ["Ga", 0.6667, 0.3333, 0.2198], ["Ga", 0.8333, 0.6667, 0.2198], ["Ga", 0.8333, 0.1667, 0.2198], ["N", 0.1667, 0.6667, 0.2333], ["N", 0.3333, 1.0, 0.2333], ["N", 0.1667, 0.1667, 0.2333], ["N", 0.3333, 0.5, 0.2333], ["N", 0.5, 0.8333, 0.2333], ["N", 0.5, 0.3333, 0.2333], ["N", 0.6667, 0.6667, 0.2333], ["N", 0.8333, 1.0, 0.2333], ["N", 0.6667, 0.1667, 0.2333], ["N", 0.8333, 0.5, 0.2333], ["N", 0.0, 0.8333, 0.2333], ["N", 1.0, 0.3333, 0.2333], ["H", 0.3333, 1.0, 0.2549], ["H", 0.1667, 0.1667, 0.2549], ["H", 0.3333, 0.5, 0.2549], ["H", 0.5, 0.8333, 0.2549], ["H", 0.6667, 0.6667, 0.2549], ["H", 0.6667, 0.1667, 0.2549], ["H", 0.8333, 0.5, 0.2549], ["H", 0.0, 0.8333, 0.2549], ["H", 1.0, 0.3333, 0.2549], ["O", 0.6707, 0.6462, 0.9055], ["Sc", 0.0266, 0.7108, 0.9333], ["N", 0.6885, 0.3514, 0.9578], ["Sc", 0.3551, 0.5652, 0.8256], ["N", 0.6506, 0.8181, 0.9575], ["O", 0.1913, 0.8448, 0.734], ["N", 0.2029, 0.2177, 0.8563], ["O", 0.3531, 0.6554, 0.6309], ["O", 0.5061, 0.3539, 0.916], ["Tm", 0.0384, 0.1057, 0.8251], ["Sc", 0.3756, 0.8923, 0.8189], ["O", 0.9829, 0.9967, 0.963], ["N", 0.84, 0.711, 0.8017], ["N", 0.4375, 0.0634, 0.689], ["O", 0.3512, 0.4824, 0.9085], ["O", 0.1563, 0.8301, 0.6314], ["Tm", 0.9393, 0.2395, 0.7716], ["O", 0.1671, 0.3899, 0.6773], ["O", 0.4496, 0.4542, 0.6353], ["O", 0.6135, 0.3695, 0.6926], ["Tm", 0.4699, 0.7319, 0.7658], ["Sc", 0.3076, 0.3098, 0.7666], ["Sc", 0.6396, 0.9709, 0.9334], ["O", 0.8225, 0.1531, 0.9605], ["Sc", 0.6575, 0.5003, 0.9424], ["O", 0.4987, 0.9977, 0.96], ["Tm", 0.8257, 0.8442, 0.8784], ["Sc", 0.613, 0.5798, 0.8032], ["Sc", 0.8243, 0.308, 0.9393], ["Sc", 0.1495, 0.4911, 0.9384], ["Tm", 0.6447, 0.5168, 0.657], ["N", 0.6045, 0.3951, 0.7963], ["Sc", 0.8352, 0.1504, 0.8844], ["Tm", 0.6374, 0.5593, 0.728], ["Sc", 0.5741, 0.187, 0.6567], ["O", 0.7682, 0.2212, 0.7343], ["Sc", 0.7275, 0.0759, 0.7033], ["N", 0.842, 0.0255, 0.7886], ["O", 0.5751, 0.8874, 0.694], ["N", 0.8189, 0.5369, 0.7402], ["O", 0.1718, 0.1815, 0.9133], ["O", 0.5046, 0.9391, 0.7539], ["Tm", 0.0629, 0.0936, 0.7146], ["Sc", 0.5259, 0.202, 0.898], ["O", 0.0188, 0.9246, 0.851], ["O", 0.3232, 0.6393, 0.96], ["O", 0.969, 0.5677, 0.6899], ["Tm", 0.9827, 0.7349, 0.7173], ["Sc", 0.205, 0.9758, 0.7646], ["N", 0.0629, 0.192, 0.6273], ["O", 0.8492, 0.2793, 0.8519], ["O", 0.5363, 0.0247, 0.6309], ["N", 0.8241, 0.9876, 0.9107], ["N", 0.0004, 0.311, 0.9085], ["Sc", 0.0231, 0.4258, 0.8362], ["Sc", 0.8405, 0.8443, 0.9401], ["O", 0.3332, 0.1622, 0.963], ["Sc", 0.0034, 0.1577, 0.9379], ["O", 0.3333, 0.0345, 0.9044], ["O", 0.3876, 0.1543, 0.751], ["O", 0.0382, 0.8679, 0.6789], ["Sc", 0.1545, 0.0249, 0.8874], ["Sc", 0.1982, 0.5739, 0.6583], ["Tm", 0.4984, 0.8432, 0.6526], ["O", 0.0079, 0.9253, 0.7453], ["Tm", 0.6871, 0.2904, 0.8302], ["Sc", 0.1828, 0.3419, 0.8854], ["O", 0.1655, 0.8329, 0.9618], ["Sc", 0.5245, 0.4813, 0.8829], ["N", 0.9898, 0.8407, 0.9079], ["Sc", 0.2508, 0.9781, 0.6636], ["Sc", 0.9978, 0.6692, 0.652], ["O", 0.3884, 0.5007, 0.7863], ["Sc", 0.2562, 0.4445, 0.7178], ["Sc", 0.6825, 0.9728, 0.8179], ["O", 0.6809, 0.8417, 0.6342], ["O", 0.8027, 0.3119, 0.7877], ["Tm", 0.3742, 0.8583, 0.7149], ["N", 0.9011, 0.0749, 0.6869], ["N", 0.5629, 0.076, 0.8136], ["O", 0.2128, 0.5274, 0.8584], ["O", 0.2798, 0.7674, 0.6742], ["N", 0.024, 0.5024, 0.6354], ["N", 0.4745, 0.7742, 0.8127], ["N", 0.5432, 0.2988, 0.8618], ["Sc", 0.842, 0.8504, 0.773], ["O", 0.844, 0.67, 0.959], ["O", 0.2441, 0.1672, 0.6883], ["Sc", 0.3307, 0.998, 0.9461], ["O", 0.4749, 0.8053, 0.9081], ["O", 0.0686, 0.3187, 0.8089], ["O", 0.3294, 0.6401, 0.7305], ["O", 0.2048, 0.8679, 0.7975], ["O", 0.7717, 0.2299, 0.6744], ["O", 0.2488, 0.8155, 0.8527], ["Sc", 0.8064, 0.3988, 0.709], ["Sc", 0.2674, 0.2704, 0.6501], ["N", 0.7375, 0.68, 0.6915], ["N", 0.13, 0.2776, 0.743], ["Tm", 0.04, 0.767, 0.8279], ["O", 0.6849, 0.1607, 0.9079], ["O", 0.4945, 0.4976, 0.9616], ["N", 0.3405, 0.1481, 0.6357], ["O", 0.9586, 0.5477, 0.8205], ["O", 0.6455, 0.7042, 0.7608], ["O", 0.2179, 0.1487, 0.795], ["Tm", 0.5919, 0.1565, 0.7686], ["Sc", 0.4817, 0.6625, 0.9357], ["O", 0.4133, 0.405, 0.7267], ["Sc", 0.2931, 0.7195, 0.8837], ["Sc", 0.4229, 0.2169, 0.7098], ["Sc", 0.9665, 0.2502, 0.6607], ["O", 0.6678, 0.3627, 0.6325], ["O", 0.8325, 0.6765, 0.634], ["Tm", 0.8372, 0.8599, 0.6655], ["Tm", 0.3947, 0.2869, 0.8305], ["Sc", 0.8223, 0.5091, 0.7838], ["N", 0.4939, 0.5203, 0.8415], ["Sc", 0.3255, 0.315, 0.9408], ["N", 0.1633, 0.33, 0.9597], ["O", 0.1466, 0.6487, 0.9115], ["O", 0.9931, 0.495, 0.9588], ["O", 0.8131, 0.0045, 0.8507]]}, "definitions": "The barrier for holes is the channel's valence edge less the insulator's, and that for electrons is the insulator's conduction edge less the channel's. By our own rule, the glass's valence edge passes over one filled level for every 20 anions, which in oxides usually puts it 0.2 to 0.7 eV under the highest, and with nitrogen can put it further. Its conduction edge passes over up to as many empty levels that are spread over fewer than ten atoms.", "run_times": ["r²SCAN and HSE06 on the channel's crystal in our DFT code (4 atoms): 11 s on 16 vCPUs (Intel Xeon).", "melt, quench and vibrations of the glass with PET-MAD, 6 runs (106 atoms): 1,548 to 1,839 s each on 4 vCPUs (AMD EPYC).", "r²SCAN relaxation of the glass in our DFT code, 6 runs (106 atoms): 360 to 896 s each on 16 vCPUs (Intel Xeon).", "levels of the glass in our DFT code, once with HSE06 and twice with dielectric-dependent PBE0, 6 runs (106 atoms): 479 to 901 s each on 16 vCPUs (Intel Xeon).", "melt and quench of the insulator on the channel with PET-MAD, 10 runs (291 atoms): 1,025 to 1,827 s each on 16 vCPUs (AMD EPYC).", "r²SCAN relaxation of the stack in our DFT code, 10 runs (381 atoms): 615 to 1,310 s each on 16 vCPUs (Intel Xeon)."]}